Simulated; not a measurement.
{"formula": "CaZnGaAl2", "space_group": "I4mm", "property": "electric field gradients and quadrupole couplings", "method": {"name": "r²SCAN", "program": "dft", "known_error": "In our tests on 74 crystals, 83 quadrupole couplings of various elements lay typically 10% from the measured ones, and within 25% four times in five, though small ones can be far off."}, "notes": ["The gradients are for atoms at rest. Vzz is the tensor's principal value of largest size. A coupling is the size of eQVzz/h, for the isotope's tabulated quadrupole moment Q (Stone, IAEA, INDC(NDS)-0833, 2021)."], "caution": "Some of these results are doubtful; see the notes after them.", "values": {"sites": {"Ca": {"Vzz_1e21_V_per_m2": 1.01, "asymmetry": 0.0, "isotope": "43Ca", "quadrupole_coupling_size_MHz": 0.995, "highest_NQR_line_MHz": 0.213}, "Zn": {"Vzz_1e21_V_per_m2": -2.52, "asymmetry": 0.0, "isotope": "67Zn", "quadrupole_coupling_size_MHz": 7.42, "highest_NQR_line_MHz": 2.23}, "Ga": {"Vzz_1e21_V_per_m2": -3.17, "asymmetry": 0.0, "isotope": "69Ga", "quadrupole_coupling_size_MHz": 13.1, "highest_NQR_line_MHz": 6.55}, "Al": {"Vzz_1e21_V_per_m2": -1.37, "asymmetry": 0.2, "Vzz_axis": "along c", "isotope": "27Al", "quadrupole_coupling_size_MHz": 4.85, "highest_NQR_line_MHz": 1.44}}}, "structure": {"cell": {"a": 4.128, "c": 11.249}, "sites": [["Ca", "2a", 0, 0, 0], ["Zn", "2a", 0, 0, 0.3884], ["Ga", "2a", 0, 0, 0.6073], ["Al", "4b", 0, 0.5, 0.2511]], "relaxed_in": "r²SCAN", "starting_structure": "a calculated one from the Open Quantum Materials Database"}, "ground_state": {"method": "r²SCAN", "program": "dft", "energy_above_hull_meV_per_atom": 0, "magnetic_order": "none"}, "notes_on_the_results": {"notes": ["By Löwdin's projections, Al's p orbital along the axis of Vzz holds 0.94 electrons, and the two across it 0.74 each on average. These counts move charge from anions to cations, so they compare only between sites with like neighbours, and to about 0.03 electron. In our tests an imbalance of under 0.2 electron followed the gradient poorly.", "At Ca, Zn and Ga, a coarser mesh of k-points may change the gradient by up to a quarter, or by 0.04 × 10²¹ V/m² where it is small."]}, "run_times": {"this_property": ["r²SCAN single point with electric field gradients, 2 runs (5 atoms): 21 s (1,944 k-points) and 38 s (4,000 k-points) on 4 vCPUs (AMD EPYC).", "r²SCAN single point (5 atoms, 864 k-points): 14 s on 4 vCPUs (AMD EPYC).", "Together these used 4.9 vCPU-minutes."]}}